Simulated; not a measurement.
{"material": "Cu(111) on LaScO₃(010) (orthorhombic perovskite structure)", "family": "metal films on oxides and halides", "design": {"metal": "Cu(111)", "substrate": "LaScO3(010)"}, "interface": "Cu(111) on LaScO₃(010) (orthorhombic perovskite structure)", "metal_structure": "fcc", "model": "A clean film on a clean face, at 0 K. It is strained to a common cell with at least six of its atoms to a layer, and never to a smaller one or a multiple of that, even where the two lattices match, so it usually meets the face at many different sites. The work of adhesion is the work to part them, or twice the metal's surface energy if that is less. The contact angle follows from it by the Young–Dupré equation.", "method": "r²SCAN+rVV10 with PAW, in the DFT code. The learned potential PET-MAD searched for the face's reconstruction and the film's placing, and DFT relaxed the lowest that it found, with the ceramic's lower half held and the film's outer layers rigid. There is no dipole correction. The film was laid on two reconstructions. The first is from a search of the face's smallest cell, and the second is the lowest that fits this cell from further searches, of larger cells too. The work is counted from the more stable interface, which is the second, to the lower of the two bare slabs and of the two free films. The structures, the distances and the work before the sides relax are that interface's. The ceramic's surface energy is that of the lowest reconstruction that PET-MAD found in short searches of the face's smallest cell and of larger ones, by r²SCAN+rVV10, with its own PAW datasets and a smooth cutoff centred on 540 eV. It was relaxed on the slab's top, and the underside's share was taken off, so that the value is for a slab with it on both faces. A longer search might lower it. Each material's crystal, the ceramic's surface energy and the metal's were calculated once beforehand, and aren't among this design's timed runs. The crystals are from the DFT code, and a surface energy whose method isn't given above is from the DFT code.", "check_against_measurements": {"summary": "The work of adhesion was compared with published wetting, mostly read at second hand (Harding 1970, Ogino 1973, Li 1992, Gladkikh 2015, and others). Nearly all is of liquid drops, whose works were divided by 0.78, the median ratio of the liquids' measured tensions to the calculated surface energies. On 46 pairs, changes were 0.73 J/m² off, against 0.84 for predicting none, but changes of substrate alone were no better than predicting none, and Fe, Co and Ni on silica came out about 1 J/m² too low. So the least change is supported only for a change of metal. A single contact angle, fitted to all pairs, does better, at 0.60. Pairs that reacted in the laboratory were left out, though some are allowed here, such as Ti on MgO. The angle was not scored, and the height and the barrier are unchecked. Three pairs that were found later, on Y₂O₃ and BaTiO₃, were missed by 0.4 to 0.6 J/m², and leave those figures nearly as they are. Only 16 of the listed crystals were compared, so the rest are unchecked, as are films of Sb, Bi and compounds.", "properties": {"work of adhesion": {"bar": "missed, with an error in a change of 0.73 J/m² where at most 0.45 was allowed, and 73% of signs right where 80% were needed", "least_change_taken_as_resolved": "0.8 J/m²"}}, "failed": {"a work of adhesion's change between two substrates": "an error in a change of 0.68 J/m², against a bar of 0.45 and 0.60 for predicting no change"}}, "warnings": ["This face is polar, so half of its outermost plane was moved to the slab's other side. A real one may be compensated otherwise."], "caution": "Some of these results are doubtful; see the notes after them.", "work_of_adhesion_J_per_m2": 0.74, "work_to_part_J_per_m2": 0.74, "work_to_part_before_sides_relax_J_per_m2": 0.97, "work_to_part_by_PET_MAD_J_per_m2": 0.42, "given_back_as_sides_relax_J_per_m2": {"film": 0.12, "ceramic": 0.11}, "contact_angle_degrees": 127, "metal_surface_energy_J_per_m2": 1.85, "ceramic_surface_energy_mean_of_both_faces_J_per_m2": 1.75, "first_layer_above_highest_ceramic_atom_angstrom": 1.92, "first_layer_to_nearest_ceramic_atom": {"Cu–Sc": {"least_angstrom": 2.58, "mean_angstrom": 3.64, "film_atoms": 23, "film_atoms_near_the_least": 6, "near_means_within_angstrom": 0.35}, "Cu–O": {"least_angstrom": 2.01, "mean_angstrom": 3.1, "film_atoms": 23, "film_atoms_near_the_least": 5, "near_means_within_angstrom": 0.35}, "Cu–La": {"least_angstrom": 4.01, "mean_angstrom": 4.52, "film_atoms": 23, "film_atoms_near_the_least": 9, "near_means_within_angstrom": 0.35}}, "in_the_top_angstrom_of_a_cell_of_the_bare_face": "8 O and 4 Sc, over the 4 cells that the film spans, for the reconstruction under the film", "area_angstrom2": 130.9, "film_principal_strains": [0.0602, -0.0225], "angle_as_laid_between_film_shortest_in_plane_bond_and_face_shortest_repeat_degrees": 22.2, "k_mesh": [2, 2, 1], "electron_barrier_with_HSE06_edges_eV": 2.95, "ceramic_HSE06_gap_on_its_mesh_eV": 5.86, "barrier_range_over_the_middle_atoms_eV": 0.43, "barrier_definition": "The bulk's HSE06 conduction edge, lined up on the electrostatic potential at the slab's middle atoms, less the slab's r²SCAN+rVV10 Fermi level. The range is the span of those atoms' line-ups. That span is between single sites of a thin, relaxed slab, and isn't the mean's error. In 173 test designs the innermost atoms alone moved the mean by at most about 0.25 eV.", "crystals": ["LaScO₃ is indexed in Pnma, with a = 5.776 Å, b = 8.071 Å, c = 5.665 Å, as DFT relaxed it. It started from the Crystallography Open Database's entry 1532823, which PET-MAD relaxed first."], "structure_relaxed_by_PET_MAD": {"cell_angstrom": [[11.329, 0.0, 0.0], [0.0, 11.551, 0.0], [0.0, 0.0, 35.444]], "elements": ["Sc", "Sc", "Sc", "Sc", "O", "O", "O", "O", "O", "O", "O", "O", "La", "La", "La", "La", "La", "La", "La", "La", "O", "O", "O", "O", "O", "O", "O", "O", "O", "O", "O", "O", "O", "O", "O", "O", "Sc", "Sc", "Sc", "Sc", "Sc", "Sc", "Sc", "Sc", "O", "O", "O", "O", "O", "O", "O", "O", "La", "La", "La", "La", "La", "La", "La", "La", "O", "O", "O", "O", "O", "O", "O", "O", "O", "O", "O", "O", "O", "O", "O", "O", "Sc", "Sc", "Sc", "Sc", "Sc", "Sc", "Sc", "Sc", "O", "O", "O", "O", "O", "O", "O", "O", "La", "La", "La", "La", "La", "La", "La", "La", "O", "O", "O", "O", "O", "O", "O", "O", "O", "O", "O", "O", "O", "O", "O", "O", "Sc", "Sc", "Sc", "Sc", "Sc", "Sc", "Sc", "Sc", "O", "O", "O", "O", "O", "O", "O", "O", "La", "La", "La", "La", "La", "La", "La", "La", "O", "O", "O", "O", "O", "O", "O", "O", "O", "O", "O", "O", "O", "O", "O", "O", "Sc", "Sc", "Sc", "Sc", "Cu", "Cu", "Cu", "Cu", "Cu", "Cu", "Cu", "Cu", "Cu", "Cu", "Cu", "Cu", "Cu", "Cu", "Cu", "Cu", "Cu", "Cu", "Cu", "Cu", "Cu", "Cu", "Cu", "Cu", "Cu", "Cu", "Cu", "Cu", "Cu", "Cu", "Cu", "Cu", "Cu", "Cu", "Cu", "Cu", "Cu", "Cu", "Cu", "Cu", "Cu", "Cu", "Cu", "Cu", "Cu", "Cu", "Cu", "Cu", "Cu", "Cu", "Cu", "Cu", "Cu", "Cu", "Cu", "Cu", "Cu", "Cu", "Cu", "Cu", "Cu", "Cu", "Cu", "Cu", "Cu", "Cu", "Cu", "Cu", "Cu", "Cu", "Cu", "Cu", "Cu", "Cu", "Cu", "Cu", "Cu", "Cu", "Cu", "Cu", "Cu", "Cu", "Cu", "Cu", "Cu", "Cu", "Cu", "Cu", "Cu", "Cu", "Cu", "Cu"], "positions_angstrom": [[2.74, 2.979, 5.5], [2.74, 8.755, 5.5], [8.405, 2.979, 5.5], [8.405, 8.755, 5.5], [1.393, 1.767, 5.837], [1.393, 7.543, 5.837], [7.058, 1.767, 5.837], [7.058, 7.543, 5.837], [1.782, 4.508, 5.894], [1.782, 10.283, 5.894], [7.447, 4.508, 5.894], [7.447, 10.283, 5.894], [2.696, 0.258, 7.429], [2.696, 6.034, 7.429], [8.36, 0.258, 7.429], [8.36, 6.034, 7.429], [0.179, 3.242, 7.424], [0.179, 9.017, 7.424], [5.844, 3.242, 7.424], [5.844, 9.017, 7.424], [3.546, 2.675, 7.278], [3.546, 8.45, 7.278], [9.211, 2.675, 7.278], [9.211, 8.45, 7.278], [4.959, 5.476, 7.501], [4.959, 11.252, 7.501], [10.624, 5.476, 7.501], [10.624, 11.252, 7.501], [1.659, 4.567, 9.017], [1.659, 10.343, 9.017], [7.324, 4.567, 9.017], [7.324, 10.343, 9.017], [1.191, 1.709, 8.992], [1.191, 7.485, 8.992], [6.856, 1.709, 8.992], [6.856, 7.485, 8.992], [2.867, 2.889, 9.463], [2.867, 8.665, 9.463], [8.531, 2.889, 9.463], [8.531, 8.665, 9.463], [11.274, 0.015, 9.402], [11.274, 5.791, 9.402], [5.61, 0.015, 9.402], [5.61, 5.791, 9.402], [3.99, 1.208, 9.883], [3.99, 6.984, 9.883], [9.655, 1.208, 9.883], [9.655, 6.984, 9.883], [4.49, 4.072, 9.923], [4.49, 9.847, 9.923], [10.155, 4.072, 9.923], [10.155, 9.847, 9.923], [2.88, 5.53, 11.47], [2.88, 11.305, 11.47], [8.544, 5.53, 11.47], [8.544, 11.305, 11.47], [5.61, 2.636, 11.471], [5.61, 8.411, 11.471], [11.275, 2.636, 11.471], [11.275, 8.411, 11.471], [2.289, 3.058, 11.447], [2.289, 8.834, 11.447], [7.954, 3.058, 11.447], [7.954, 8.834, 11.447], [0.55, 0.185, 11.461], [0.55, 5.961, 11.461], [6.215, 0.185, 11.461], [6.215, 5.961, 11.461], [4.507, 4.068, 13.063], [4.507, 9.844, 13.063], [10.172, 4.068, 13.063], [10.172, 9.844, 13.063], [3.99, 1.18, 13.063], [3.99, 6.956, 13.063], [9.654, 1.18, 13.063], [9.654, 6.956, 13.063], [0.0, 0.0, 13.481], [0.0, 5.776, 13.481], [5.665, 0.0, 13.481], [5.665, 5.776, 13.481], [2.832, 2.888, 13.481], [2.832, 8.664, 13.481], [8.497, 2.888, 13.481], [8.497, 8.664, 13.481], [1.162, 1.707, 13.899], [1.163, 7.476, 13.92], [6.83, 1.694, 13.921], [6.821, 7.474, 13.91], [1.671, 4.591, 13.901], [1.673, 10.368, 13.898], [7.344, 4.583, 13.897], [7.344, 10.362, 13.901], [2.764, 0.275, 15.5], [2.769, 6.044, 15.498], [8.445, 0.223, 15.492], [8.436, 6.0, 15.49], [0.077, 3.145, 15.485], [0.072, 8.944, 15.51], [5.719, 3.104, 15.499], [5.712, 8.887, 15.489], [3.381, 2.73, 15.521], [3.38, 8.491, 15.517], [9.08, 2.655, 15.521], [9.071, 8.428, 15.498], [5.099, 5.525, 15.507], [5.102, 11.323, 15.505], [10.769, 5.576, 15.532], [10.774, 11.394, 15.52], [1.7, 4.644, 17.096], [1.673, 10.391, 17.052], [7.326, 4.531, 17.052], [7.326, 10.328, 17.068], [1.168, 1.718, 17.023], [1.143, 7.501, 17.1], [6.847, 1.671, 17.107], [6.832, 7.43, 17.042], [2.791, 2.908, 17.562], [2.809, 8.707, 17.552], [8.496, 2.862, 17.538], [8.466, 8.612, 17.504], [0.034, 0.048, 17.564], [-0.003, 5.794, 17.556], [5.684, 11.507, 17.517], [5.701, 5.72, 17.518], [4.003, 1.214, 17.9], [4.036, 6.998, 17.902], [9.699, 1.202, 18.149], [9.644, 6.939, 18.076], [4.482, 4.061, 18.118], [4.494, 9.839, 18.1], [10.161, 4.106, 18.022], [10.139, 9.894, 17.89], [2.992, 5.596, 19.47], [3.111, 11.384, 19.57], [8.508, 5.369, 19.687], [8.462, 11.095, 19.581], [5.721, 2.474, 19.582], [5.676, 8.198, 19.6], [11.048, 2.684, 19.661], [11.084, 8.48, 19.515], [2.016, 3.185, 19.537], [2.089, 8.962, 19.524], [7.994, 3.123, 19.545], [7.945, 8.842, 19.494], [0.773, 0.336, 19.54], [0.625, 6.042, 19.581], [6.198, 0.197, 19.506], [6.288, 5.964, 19.49], [3.962, 1.674, 20.88], [3.928, 7.372, 20.882], [10.168, 4.563, 21.299], [10.221, 10.309, 20.886], [2.206, 10.502, 21.78], [2.248, 4.818, 21.698], [0.754, 1.824, 21.857], [0.584, 7.756, 21.737], [0.407, 11.371, 21.479], [0.43, 5.713, 21.568], [2.456, 8.505, 21.472], [2.493, 2.782, 21.494], [10.146, 13.541, 23.808], [12.065, 15.132, 23.951], [11.588, 17.598, 24.144], [11.235, 20.043, 23.629], [10.631, 11.048, 23.965], [14.752, 14.056, 24.022], [14.1, 16.538, 23.677], [13.689, 19.045, 24.029], [13.189, 21.698, 23.803], [12.636, 12.706, 23.85], [16.656, 15.547, 23.754], [16.104, 18.076, 23.767], [15.669, 20.559, 23.848], [15.195, 11.571, 23.807], [19.073, 14.59, 23.817], [18.562, 17.091, 23.774], [18.077, 19.587, 23.798], [17.598, 22.092, 23.834], [17.146, 13.065, 23.822], [9.696, 16.092, 23.381], [9.187, 18.596, 23.798], [20.029, 21.095, 23.788], [19.544, 12.054, 23.808], [9.672, 12.149, 25.891], [11.643, 13.617, 25.892], [11.124, 16.119, 25.93], [10.62, 18.723, 25.928], [10.195, 21.126, 25.826], [14.134, 12.584, 25.859], [13.622, 15.123, 25.877], [13.197, 17.589, 25.916], [12.602, 20.19, 25.835], [12.178, 11.122, 25.851], [16.175, 14.123, 25.918], [15.588, 16.607, 25.762], [15.175, 19.132, 25.894], [14.623, 21.636, 25.842], [18.577, 13.128, 25.858], [18.09, 15.653, 25.84], [17.577, 18.128, 25.83], [17.119, 20.656, 25.867], [16.598, 11.607, 25.848], [9.211, 14.651, 25.797], [20.087, 17.105, 25.752], [19.537, 19.644, 25.842], [19.079, 22.164, 25.846], [9.199, 10.673, 27.888], [11.169, 12.18, 27.888], [10.676, 14.691, 27.888], [10.184, 17.202, 27.888], [9.691, 19.713, 27.888], [13.632, 11.175, 27.888], [13.139, 13.686, 27.888], [12.647, 16.198, 27.888], [12.154, 18.709, 27.888], [11.662, 21.22, 27.888], [15.602, 12.682, 27.888], [15.11, 15.193, 27.888], [14.617, 17.704, 27.888], [14.124, 20.215, 27.888], [18.065, 11.677, 27.888], [17.572, 14.188, 27.888], [17.08, 16.7, 27.888], [16.587, 19.211, 27.888], [16.095, 21.722, 27.888], [20.035, 13.184, 27.888], [19.543, 15.695, 27.888], [19.05, 18.206, 27.888], [18.558, 20.718, 27.888], [10.184, 13.351, 29.944], [12.154, 14.858, 29.944], [11.662, 17.369, 29.944], [11.169, 19.88, 29.944], [10.676, 10.84, 29.944], [14.617, 13.854, 29.944], [14.124, 16.365, 29.944], [13.632, 18.876, 29.944], [13.139, 21.387, 29.944], [12.647, 12.347, 29.944], [16.587, 15.36, 29.944], [16.095, 17.872, 29.944], [15.602, 20.383, 29.944], [15.11, 11.342, 29.944], [19.05, 14.356, 29.944], [18.558, 16.867, 29.944], [18.065, 19.378, 29.944], [17.572, 21.89, 29.944], [17.08, 12.849, 29.944], [9.691, 15.863, 29.944], [9.199, 18.374, 29.944], [20.035, 20.885, 29.944], [19.543, 11.845, 29.944]]}, "structure_relaxed_by_DFT": {"cell_angstrom": [[11.329, 0.0, 0.0], [0.0, 11.551, 0.0], [0.0, 0.0, 35.444]], "elements": ["Sc", "Sc", "Sc", "Sc", "O", "O", "O", "O", "O", "O", "O", "O", "La", "La", "La", "La", "La", "La", "La", "La", "O", "O", "O", "O", "O", "O", "O", "O", "O", "O", "O", "O", "O", "O", "O", "O", "Sc", "Sc", "Sc", "Sc", "Sc", "Sc", "Sc", "Sc", "O", "O", "O", "O", "O", "O", "O", "O", "La", "La", "La", "La", "La", "La", "La", "La", "O", "O", "O", "O", "O", "O", "O", "O", "O", "O", "O", "O", "O", "O", "O", "O", "Sc", "Sc", "Sc", "Sc", "Sc", "Sc", "Sc", "Sc", "O", "O", "O", "O", "O", "O", "O", "O", "La", "La", "La", "La", "La", "La", "La", "La", "O", "O", "O", "O", "O", "O", "O", "O", "O", "O", "O", "O", "O", "O", "O", "O", "Sc", "Sc", "Sc", "Sc", "Sc", "Sc", "Sc", "Sc", "O", "O", "O", "O", "O", "O", "O", "O", "La", "La", "La", "La", "La", "La", "La", "La", "O", "O", "O", "O", "O", "O", "O", "O", "O", "O", "O", "O", "O", "O", "O", "O", "Sc", "Sc", "Sc", "Sc", "Cu", "Cu", "Cu", "Cu", "Cu", "Cu", "Cu", "Cu", "Cu", "Cu", "Cu", "Cu", "Cu", "Cu", "Cu", "Cu", "Cu", "Cu", "Cu", "Cu", "Cu", "Cu", "Cu", "Cu", "Cu", "Cu", "Cu", "Cu", "Cu", "Cu", "Cu", "Cu", "Cu", "Cu", "Cu", "Cu", "Cu", "Cu", "Cu", "Cu", "Cu", "Cu", "Cu", "Cu", "Cu", "Cu", "Cu", "Cu", "Cu", "Cu", "Cu", "Cu", "Cu", "Cu", "Cu", "Cu", "Cu", "Cu", "Cu", "Cu", "Cu", "Cu", "Cu", "Cu", "Cu", "Cu", "Cu", "Cu", "Cu", "Cu", "Cu", "Cu", "Cu", "Cu", "Cu", "Cu", "Cu", "Cu", "Cu", "Cu", "Cu", "Cu", "Cu", "Cu", "Cu", "Cu", "Cu", "Cu", "Cu", "Cu", "Cu", "Cu"], "positions_angstrom": [[2.74, 2.979, 5.5], [2.74, 8.755, 5.5], [8.405, 2.979, 5.5], [8.405, 8.755, 5.5], [1.393, 1.767, 5.837], [1.393, 7.543, 5.837], [7.058, 1.767, 5.837], [7.058, 7.543, 5.837], [1.782, 4.508, 5.894], [1.782, 10.283, 5.894], [7.447, 4.508, 5.894], [7.447, 10.283, 5.894], [2.696, 0.258, 7.429], [2.696, 6.034, 7.429], [8.36, 0.258, 7.429], [8.36, 6.034, 7.429], [0.179, 3.242, 7.424], [0.179, 9.017, 7.424], [5.844, 3.242, 7.424], [5.844, 9.017, 7.424], [3.546, 2.675, 7.278], [3.546, 8.45, 7.278], [9.211, 2.675, 7.278], [9.211, 8.45, 7.278], [4.959, 5.476, 7.501], [4.959, 11.252, 7.501], [10.624, 5.476, 7.501], [10.624, 11.252, 7.501], [1.659, 4.567, 9.017], [1.659, 10.343, 9.017], [7.324, 4.567, 9.017], [7.324, 10.343, 9.017], [1.191, 1.709, 8.992], [1.191, 7.485, 8.992], [6.856, 1.709, 8.992], [6.856, 7.485, 8.992], [2.867, 2.889, 9.463], [2.867, 8.665, 9.463], [8.531, 2.889, 9.463], [8.531, 8.665, 9.463], [11.274, 0.015, 9.402], [11.274, 5.791, 9.402], [5.61, 0.015, 9.402], [5.61, 5.791, 9.402], [3.99, 1.208, 9.883], [3.99, 6.984, 9.883], [9.655, 1.208, 9.883], [9.655, 6.984, 9.883], [4.49, 4.072, 9.923], [4.49, 9.847, 9.923], [10.155, 4.072, 9.923], [10.155, 9.847, 9.923], [2.88, 5.53, 11.47], [2.88, 11.305, 11.47], [8.544, 5.53, 11.47], [8.544, 11.305, 11.47], [5.61, 2.636, 11.471], [5.61, 8.411, 11.471], [11.275, 2.636, 11.471], [11.275, 8.411, 11.471], [2.289, 3.058, 11.447], [2.289, 8.834, 11.447], [7.954, 3.058, 11.447], [7.954, 8.834, 11.447], [0.55, 0.185, 11.461], [0.55, 5.961, 11.461], [6.215, 0.185, 11.461], [6.215, 5.961, 11.461], [4.507, 4.068, 13.063], [4.507, 9.844, 13.063], [10.172, 4.068, 13.063], [10.172, 9.844, 13.063], [3.99, 1.18, 13.063], [3.99, 6.956, 13.063], [9.654, 1.18, 13.063], [9.654, 6.956, 13.063], [0.0, 0.0, 13.481], [0.0, 5.776, 13.481], [5.665, 0.0, 13.481], [5.665, 5.776, 13.481], [2.832, 2.888, 13.481], [2.832, 8.664, 13.481], [8.497, 2.888, 13.481], [8.497, 8.664, 13.481], [1.166, 1.713, 13.891], [1.163, 7.485, 13.908], [6.826, 1.703, 13.918], [6.82, 7.481, 13.912], [1.67, 4.597, 13.891], [1.67, 10.373, 13.89], [7.342, 4.587, 13.901], [7.345, 10.369, 13.902], [2.762, 0.283, 15.495], [2.77, 6.05, 15.492], [8.462, 0.215, 15.491], [8.448, 6.001, 15.49], [0.075, 3.151, 15.484], [0.075, 8.953, 15.504], [5.707, 3.102, 15.497], [5.695, 8.884, 15.491], [3.366, 2.762, 15.523], [3.361, 8.521, 15.518], [9.067, 2.671, 15.515], [9.064, 8.454, 15.493], [5.109, 5.548, 15.508], [5.107, 11.345, 15.504], [10.782, 5.607, 15.526], [10.793, 11.427, 15.523], [1.709, 4.659, 17.108], [1.683, 10.405, 17.066], [7.347, 4.55, 17.098], [7.338, 10.341, 17.107], [1.154, 1.739, 17.05], [1.138, 7.512, 17.115], [6.834, 1.682, 17.139], [6.815, 7.452, 17.082], [2.784, 2.914, 17.569], [2.794, 8.71, 17.557], [8.506, 2.849, 17.521], [8.478, 8.609, 17.491], [0.048, 0.049, 17.571], [0.009, 5.801, 17.545], [5.676, 11.506, 17.504], [5.692, 5.717, 17.511], [3.994, 1.204, 17.863], [4.026, 6.987, 17.865], [9.689, 1.177, 18.129], [9.63, 6.914, 18.039], [4.487, 4.055, 18.113], [4.497, 9.825, 18.079], [10.186, 4.077, 17.956], [10.157, 9.875, 17.851], [3.008, 5.614, 19.47], [3.147, 11.386, 19.57], [8.477, 5.363, 19.628], [8.428, 11.108, 19.555], [5.748, 2.476, 19.559], [5.718, 8.214, 19.559], [11.033, 2.7, 19.64], [11.039, 8.484, 19.528], [1.999, 3.21, 19.538], [2.048, 8.968, 19.523], [8.034, 3.085, 19.546], [8.0, 8.807, 19.503], [0.805, 0.363, 19.539], [0.617, 6.044, 19.581], [6.154, 0.164, 19.514], [6.261, 5.937, 19.5], [3.964, 1.702, 20.867], [3.94, 7.41, 20.864], [10.135, 4.589, 21.292], [10.214, 10.353, 20.868], [2.211, 10.541, 21.78], [2.241, 4.84, 21.715], [0.721, 1.869, 21.866], [0.587, 7.772, 21.764], [0.409, 11.407, 21.454], [0.416, 5.721, 21.549], [2.452, 8.532, 21.449], [2.48, 2.8, 21.472], [10.122, 13.539, 23.765], [12.049, 15.137, 23.904], [11.588, 17.608, 24.1], [11.21, 20.052, 23.61], [10.615, 11.059, 23.914], [14.751, 14.034, 23.972], [14.101, 16.528, 23.649], [13.688, 19.036, 23.985], [13.167, 21.687, 23.765], [12.629, 12.696, 23.817], [16.646, 15.542, 23.767], [16.108, 18.067, 23.723], [15.65, 20.549, 23.84], [15.193, 11.545, 23.771], [19.054, 14.573, 23.728], [18.555, 17.076, 23.736], [18.079, 19.571, 23.762], [17.593, 22.062, 23.752], [17.135, 13.042, 23.77], [9.688, 16.099, 23.358], [9.169, 18.604, 23.794], [20.015, 21.091, 23.745], [19.521, 12.048, 23.773], [9.664, 12.154, 25.833], [11.624, 13.635, 25.832], [11.119, 16.13, 25.867], [10.618, 18.732, 25.868], [10.184, 21.146, 25.772], [14.14, 12.588, 25.808], [13.618, 15.117, 25.812], [13.193, 17.593, 25.856], [12.609, 20.19, 25.787], [12.165, 11.135, 25.797], [16.173, 14.123, 25.855], [15.589, 16.615, 25.739], [15.174, 19.129, 25.842], [14.622, 21.648, 25.8], [18.57, 13.14, 25.805], [18.1, 15.652, 25.789], [17.575, 18.134, 25.781], [17.117, 20.66, 25.813], [16.609, 11.605, 25.79], [9.195, 14.665, 25.736], [20.07, 17.124, 25.732], [19.531, 19.663, 25.804], [19.068, 22.173, 25.793], [9.203, 10.684, 27.818], [11.173, 12.191, 27.818], [10.68, 14.702, 27.818], [10.188, 17.213, 27.818], [9.695, 19.724, 27.818], [13.636, 11.186, 27.818], [13.143, 13.698, 27.818], [12.651, 16.209, 27.818], [12.158, 18.72, 27.818], [11.666, 21.231, 27.818], [15.606, 12.693, 27.818], [15.114, 15.204, 27.818], [14.621, 17.715, 27.818], [14.128, 20.227, 27.818], [18.069, 11.688, 27.818], [17.576, 14.2, 27.818], [17.084, 16.711, 27.818], [16.591, 19.222, 27.818], [16.099, 21.733, 27.818], [20.039, 13.195, 27.818], [19.547, 15.706, 27.818], [19.054, 18.218, 27.818], [18.562, 20.729, 27.818], [10.188, 13.363, 29.874], [12.158, 14.869, 29.874], [11.666, 17.38, 29.874], [11.173, 19.892, 29.874], [10.68, 10.851, 29.874], [14.621, 13.865, 29.874], [14.128, 16.376, 29.874], [13.636, 18.887, 29.874], [13.143, 21.398, 29.874], [12.651, 12.358, 29.874], [16.591, 15.372, 29.874], [16.099, 17.883, 29.874], [15.606, 20.394, 29.874], [15.114, 11.354, 29.874], [19.054, 14.367, 29.874], [18.562, 16.878, 29.874], [18.069, 19.39, 29.874], [17.576, 21.901, 29.874], [17.084, 12.86, 29.874], [9.695, 15.874, 29.874], [9.203, 18.385, 29.874], [20.039, 20.896, 29.874], [19.547, 11.856, 29.874]]}, "notes_on_the_results": {"warnings": ["The face's reconstructions come from short searches, so the film or the bare face may prefer yet another."]}, "run_times": ["search of a film's placings with PET-MAD (252 atoms): 353 s on 16 vCPUs (AMD EPYC).", "r²SCAN+rVV10 relaxation of a slab, 5 runs (92 to 252 atoms): 72 to 1,817 s each on 16 vCPUs (AMD EPYC).", "r²SCAN+rVV10 single point of a bare slab, 2 runs (160 atoms): 122 to 154 s each on 16 vCPUs (Intel Xeon).", "r²SCAN+rVV10 single point of a bare film in the DFT code, 2 runs (92 atoms): 144 to 207 s each on 16 vCPUs (Intel Xeon).", "r²SCAN+rVV10 single point of a joined cell, 2 runs (252 atoms): 200 to 207 s each on 32 vCPUs (AMD EPYC).", "r²SCAN+rVV10 single point of a crystal (20 atoms): 7 s on 16 vCPUs (AMD EPYC).", "HSE06 single point of a crystal (20 atoms): 34 s on 16 vCPUs (Intel Xeon).", "search of a film's placings with PET-MAD (252 atoms): 253 s on 16 vCPUs (AMD EPYC).", "r²SCAN+rVV10 relaxation of a joined cell (252 atoms): 494 s on 32 vCPUs (AMD EPYC).", "r²SCAN+rVV10 relaxation of a bare slab, 2 runs (160 atoms): 246 to 1,170 s each on 16 vCPUs (Intel Xeon).", "r²SCAN+rVV10 relaxation of a bare film in the DFT code, 2 runs (92 atoms): 252 to 1,399 s each on 16 vCPUs (Intel Xeon)."]}